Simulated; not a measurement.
{"formula": "UAm6O12", "space_group": "R-3", "property": "relaxed structure and formation energy", "method": {"name": "r²SCAN", "program": "dft", "known_error": "On compounds of Pa to Cm in our tests, with or without rVV10, it missed over 50 measured formation enthalpies by 0.07 to 0.08 eV per atom and 147 volumes by 2.2% on average."}, "notes": ["DFT took every step of the relaxation. No distortion of lower symmetry was looked for, except any that an order of spins or orbitals brings, so the crystal may be unstable against one.", "The values with spin–orbit coupling rest on a further run, with no atom moved and the spins started along c. All the others leave it out. With Pa to Cm we haven't tested the coupling's effect on the formation energy against measurement, and it can differ much between functionals and between programs.", "The hull is built from a list of measured and predicted phases of these elements, in the same method. Most of those were relaxed by a learned potential and then loosely by DFT, which in a few left the potential's cell as it was.", "In our tests the cohesive energies of Th to Cm missed by up to 1 eV per atom.", "The density takes Am's mass number as 243.", "The states at the Fermi level are averaged over about 0.1 eV.", "A label such as O1 counts that element's sites, in the structure's order.", "Our list of phases has no other structure of this formula, so none was compared.", "Nearly all the compounds of Am from which the hull is built are copies of like elements' compounds, so a missing competing phase is likelier than usual.", "A partly filled 5f shell has several states in r²SCAN, and a calculation can end in one that is up to 0.1 eV per atom above the lowest, with another gap and another ranking of the magnetic orders. In our tests against measurement, r²SCAN bound trivalent americium too weakly, by about 0.8 eV for each Am atom, and tetravalent by 0.4. So it can make americium divalent where it really isn't.", "r²SCAN can give a metal moments that are too large, or that the real one lacks, and can choose the wrong order."], "structure": {"cell": {"a": 10.16, "c": 9.651}, "sites": [["U", "3a", 0, 0, 0], ["Am", "18f", 0.0455, 0.2548, 0.6513], ["O", "18f", 0.0324, 0.2238, 0.4], ["O", "18f", 0.0404, 0.2023, 0.8914]], "relaxed_in": "r²SCAN", "before_relaxation": {"source": "a guess, made by putting other elements into another crystal's structure, with its cell estimated from like compounds, by learned potentials and a fit to DFT's volumes", "space_group": "R-3", "cell": {"a": 10.21, "c": 9.637}, "sites": [["U", "3a", 0, 0, 0], ["Am", "18f", 0.0398, 0.2525, 0.6424], ["O", "18f", 0.0327, 0.2221, 0.4], ["O", "18f", 0.0374, 0.1927, 0.8894]]}}, "values": {"formation_energy_eV_per_atom": -3.365, "energy_above_hull_meV_per_atom": 0, "cohesive_energy_eV_per_atom": 6.17, "band_gap_eV": 0.0, "states_at_fermi_level_per_eV_per_atom": 0.49, "unenhanced_sommerfeld_coefficient_mJ_per_K2_per_mol_of_atoms": 1.14, "density_g_per_cm3": 10.9, "volume_Å3_per_atom": 15.13, "magnetic_order": "ferromagnetic", "kind_of_order_is_decided_in_this_method": true, "net_moment_μB_per_formula_unit": 36.0, "formation_energy_with_spin_orbit_eV_per_atom": -3.431, "band_gap_with_spin_orbit_eV": 0.0, "states_at_fermi_level_with_spin_orbit_per_eV_per_atom": 0.57, "dimensions_of_bonding": 3, "is_polar": false, "nearest_neighbours_Å": {"U–O": 2.16, "Am–O": 2.26}, "neighbours": {"U": "6 O at 2.16 Å [UO₆ octahedron, angles 82 to 98°]", "Am": "7 O at 2.26 to 2.63 Å", "O1": "4 Am at 2.26 to 2.44 Å", "O2": "1 U at 2.16 Å and 3 Am (1 at 2.37, 1 at 2.41 and 1 at 2.63 Å)"}, "shortest_distances_of_other_pairs_Å": {"U–Am": 3.72, "Am–Am": 3.73}, "lowest_mixture_of_other_formulas": [{"formula": "UAm3O7", "space_group": "Cmcm", "share_of_atoms": 0.579, "formation_energy_eV_per_atom": -3.42, "structure_is_by_analogy": true}, {"formula": "Am7O12", "space_group": "R-3", "share_of_atoms": 0.333, "formation_energy_eV_per_atom": -3.207, "structure_is_by_analogy": true}, {"formula": "Am2O3", "space_group": "Ia-3", "share_of_atoms": 0.088, "formation_energy_eV_per_atom": -3.215}], "energy_above_that_mixture_meV_per_atom": -34}, "notes_on_the_results": {"notes": ["Through its 6 O, U shares edges with 6 Am, and corners with 6 Am. Through its 7 O, Am shares edges with 1 U and 8 Am, and corners with 1 U and 2 Am.", "The formation energy is relative to α-U, distorted double hcp Am (antiferromagnetic in r²SCAN, unlike the real metal) and O₂ molecules.", "The relaxed crystal is itself among the listed phases, one built by analogy with a form of Y₆UO₁₂.", "The moments on uranium and americium are the spins alone, without the orbital moment, which opposes the spin and is usually as large or larger. The real moments on uranium and americium, and their order, may be quite different, or they may vanish.", "Uranium and americium have no stable isotopes, so this crystal is radioactive.", "r²SCAN puts the filled 5f levels of uranium and americium too high and the empty ones too low, which can close a gap, and then makes its magnetic order unreliable. Such salts are usually insulators, so the real crystal may well have a gap."]}, "run_times": {"relaxation_and_ground_state": ["r²SCAN single point (19 atoms, 54 k-points, spin-polarised): 80 s on 4 vCPUs (Intel Xeon).", "r²SCAN single point, 20 runs (spin-polarised): from 21 s (19 atoms, 81 k-points, light settings) to 2.5 min (38 atoms, 50 k-points, light settings) on 16 vCPUs, summing to 26 min.", "r²SCAN relaxation (19 atoms, 162 k-points, spin-polarised, 8 steps): 7.5 min on 16 vCPUs (Intel Xeon).", "r²SCAN single point with band energies, 2 runs (19 atoms, 320 k-points, spin-polarised): 56 s (bands at 21 k-points) and 75 s (bands at 138 k-points) on 16 vCPUs (AMD EPYC).", "r²SCAN single point with density of states (19 atoms, 81 k-points, 648-point k-mesh for the density of states, spin-polarised): 68 s on 16 vCPUs (AMD EPYC).", "r²SCAN+SOC single point with density of states (19 atoms, 81 k-points, 648-point k-mesh for the density of states): 9.5 min on 16 vCPUs (Intel Xeon).", "Together these used 12 vCPU-hours."]}}